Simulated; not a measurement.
{"formula": "La2WN4", "space_group": "Fddd", "property": "Seebeck coefficient against doping and temperature", "of": {"carriers": "holes"}, "method": {"name": "Boltzmann equation at a constant relaxation time, on r²SCAN's bands with spin–orbit coupling", "program": "The DFT code and BoltzTraP2 26.3.1", "known_error": "In our only tests with gaps over 1 eV in r²SCAN, on three oxides and TiCoSb, whose gaps reach 2.2 eV, it fell short of all 14 measured coefficients, typically by a third."}, "notes": ["BoltzTraP2 interpolated the bands from 160 k-points that symmetry leaves distinct, and misses further points near the edges by about 2 meV.", "Each mass is that of one parabolic band with as many holes and the same conductivity or Seebeck coefficient.", "The values without an axis are for grains of all orientations side by side.", "While one sign of carrier conducts, the coefficient depends on how the relaxation time changes with energy, and not on its length. The second set of values has scattering in proportion to the density of states, which in doped crystals missed measurements by more, nearly always falling short, and sometimes had the wrong sign.", "Doping only moves the Fermi level in the static crystal's bands, which is crude at 10²¹ per cm³. Phonon drag and polarons are left out, and whether the crystal can be so doped or so heated isn't calculated.", "The remaining notes are on the crystal's structure and ground state.", "The gap in r²SCAN is typically 20 to 30% too narrow, by our tests."], "caution": "Some of these results are doubtful; see the notes after them.", "structure": {"origin_choice": 2, "cell": {"a": 6.758, "b": 10.691, "c": 13.222}, "sites": [["La", "16f", 0.125, 0.4369, 0.125], ["W", "8a", 0.125, 0.125, 0.125], ["N", "32h", 0.0324, 0.2631, 0.4477]], "relaxed_in": "r²SCAN", "starting_structure": "a guess, made by putting other elements into another crystal's structure, and relaxing or resizing it with learned potentials"}, "values": {"net_doping_per_cm3": [1e+18, 1e+19, 1e+20, 1e+21], "seebeck_coefficient_microvolt_per_K": {"300 K": [652, 454, 266, 122], "600 K": [766, 568, 372, 187], "900 K": [814, 616, 418, 224]}, "seebeck_coefficient_with_scattering_by_density_of_states_microvolt_per_K": {"300 K": [557, 360, 170, 34], "600 K": [675, 477, 281, 110], "900 K": [744, 546, 350, 166]}, "seebeck_coefficient_by_axis_microvolt_per_K": {"a": {"300 K": [646, 448, 259, 111], "600 K": [757, 559, 362, 179], "900 K": [810, 612, 414, 222]}, "b": {"300 K": [640, 443, 255, 117], "600 K": [758, 560, 363, 180], "900 K": [804, 606, 408, 214]}, "c": {"300 K": [678, 481, 292, 136], "600 K": [785, 587, 390, 201], "900 K": [827, 629, 431, 235]}}, "conductivity_over_relaxation_time_1e18_per_ohm_m_s": {"300 K": [0.017, 0.17, 1.7, 14], "600 K": [0.012, 0.12, 1.2, 11], "900 K": [0.0093, 0.093, 0.92, 8.5]}, "conductivity_over_relaxation_time_by_axis_1e18_per_ohm_m_s": {"a": {"300 K": [0.015, 0.15, 1.5, 11], "600 K": [0.01, 0.1, 0.98, 8.4], "900 K": [0.0074, 0.074, 0.73, 6.7]}, "b": {"300 K": [0.023, 0.23, 2.2, 17], "600 K": [0.015, 0.15, 1.5, 13], "900 K": [0.011, 0.11, 1.1, 9.9]}, "c": {"300 K": [0.014, 0.14, 1.4, 13], "600 K": [0.012, 0.12, 1.1, 11], "900 K": [0.0095, 0.095, 0.95, 9.0]}}, "fermi_level_below_the_valence_band_top_eV": {"300 K": [-0.13, -0.07, 0.0, 0.09], "600 K": [-0.33, -0.21, -0.09, 0.04], "900 K": [-0.56, -0.38, -0.2, -0.01]}, "conductivity_mass_in_electron_masses": {"300 K": [1.6, 1.6, 1.7, 2.1], "600 K": [2.3, 2.3, 2.4, 2.7], "900 K": [3.0, 3.0, 3.1, 3.3]}, "seebeck_mass_in_electron_masses": {"300 K": [3.4, 3.4, 3.6, 4.6], "600 K": [4.1, 4.1, 4.2, 4.3], "900 K": [4.0, 4.0, 4.0, 3.9]}, "highest_power_factor_over_relaxation_time_1e10_W_per_m_K2_s": {"300 K": 20, "600 K": 37, "900 K": 43}, "doping_at_that_power_factor_per_cm3": {"300 K": 9e+20, "600 K": 1e+21, "900 K": 1e+21}, "seebeck_coefficient_at_that_power_factor_microvolt_per_K": {"300 K": 128, "600 K": 187, "900 K": 224}, "gap_of_these_bands_eV": 1.86}, "ground_state": {"method": "r²SCAN", "program": "dft", "energy_above_hull_meV_per_atom": 0, "magnetic_order": "none"}, "notes_on_the_results": {"notes": ["The bands have a gap of 1.86 eV, against a gap of 1.85 eV without spin–orbit coupling. r²SCAN puts empty f bands too low and filled ones too high, so these results would be unreliable if the narrow f bands of La lay near a band edge, which this calculation doesn't tell.", "Within 0.3 eV of their top, the valence bands have maxima at a point near k = (0.47, 0, 0) (2 valleys), at a point near k = (0, 0.83, 0) (2 valleys, 0.05 eV lower), at the zone-boundary point k = (0, 1, 0) (one valley, 0.07 eV lower), at a point near k = (0, 0, 0.47) (2 valleys, 0.10 eV lower) and further off at other points. Here k is in the reciprocal axes of the conventional cell. Valleys with a barrier of under 15 meV between them count as one.", "The highest power factor is sought among the dopings of 10¹⁷ to 10²¹ per cm³ that give the coefficient the carriers' own sign, and leave the Fermi level within 0.5 eV of the gap. At 600 and 900 K it is still rising at one of those limits."]}, "run_times": {"this_property": ["r²SCAN+SOC single point with band energies, 3 runs (14 atoms, 45 k-points): from 22 s (bands at 40 k-points) to 51 s (bands at 133 k-points) on 16 vCPUs (Intel Xeon), summing to 1.8 min.", "BoltzTraP2, band interpolation and Boltzmann transport (14 atoms, 10 bands, 160 irreducible k-points): 5 s on 4 vCPUs (Intel Xeon).", "BoltzTraP2, band interpolation and search for valleys (14 atoms, 10 bands, 160 irreducible k-points): 3 s on 4 vCPUs (Intel Xeon).", "Together these used 30 vCPU-minutes."]}}